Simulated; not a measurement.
{"series": "On ZnF₂(110), one Zn atom takes one CH₃ after another", "what_changes": "their number", "about": "These values are gathered from the members' own records, and the series may have further members that aren't given here. A pair of members is compared in the methods that have both. The methods disagree on it if two put it in opposite orders, each by more than any stated margin, and it's otherwise too close to tell if one is within that margin. Signs are counted likewise. A percentage is null where the mean size is within the margin. Agreement between methods doesn't show that they're right.", "quantities": [{"quantity": "the energy to take up the last ligand from its acid, in eV", "methods_and_checks": ["A model of a step in thermal atomic layer etching. Materials and reagents are varied systematically, so this pair needn't be a known or workable etch. Each value is the energy of its equation's right side less the left, so a large positive one is a very unfavourable step. What isn't in square brackets is a gas. Each gas is the one written molecule, though some would condense or form dimers, as those of Al and Ga do strongly. Plane-wave PAW DFT, with no zero-point terms. Learned potentials proposed the structures, r²SCAN+rVV10 converged them, and any other method is a single point on those. RPBE has no dispersion term, so can put a state that dispersion binds, as it does a large adsorbed molecule, far too high. This sort missed our check against the temperatures at which chlorosilanes and TiCl₄ begin to etch fluoride powders, which tests only an order. Over 17 cases, the energy of an atom's whole removal from one flat face in r²SCAN+rVV10 put 28 of 38 like pairs (74%) in the measured order, where the mark was 75% and chance gives 50%. Those cases rest on seven slabs, and no other ligand or sort of surface was tested. With two or more ligands on the atom, one search alone can miss a far lower form. "], "members": [{"member": "1", "note": "[surface] + CH₄ → [Zn with 1 CH₃] + HF.", "r²SCAN+rVV10": 2.2, "HSE06-D3(BJ)": 1.92, "rev-vdW-DF2": 1.74, "RPBE": 1.41, "ωB97M-V": 2.11}, {"member": "2", "note": "[Zn with 1 CH₃] + CH₄ → [Zn with 2 CH₃] + HF. With 2 CH₃, the Zn atom has moved 2.0 Å from its site, and is already partly removed. With 2 CH₃, a ligand is mainly bonded to a neighbouring Zn atom. By a learned potential, the surface with 2 CH₃ on its Zn atom and 2 F fewer is metastable by about 1.4 eV.", "r²SCAN+rVV10": 1.78, "HSE06-D3(BJ)": 1.65, "rev-vdW-DF2": 1.57, "RPBE": 1.66, "ωB97M-V": 1.77}], "agreement": {"margin": 0.03, "all methods but RPBE": {"on_each_member's_sign": {"agree": 2, "disagree": 0}, "on_each_pair's_order": {"agree": 1, "disagree": 0}}, "all methods": {"on_each_member's_sign": {"agree": 2, "disagree": 0}, "on_each_pair's_order": {"agree": 0, "disagree": 1}}, "HSE06-D3(BJ) against r²SCAN+rVV10": {"on_each_member's_sign": {"agree": 2, "disagree": 0}, "on_each_pair's_order": {"agree": 1, "disagree": 0}, "mean_difference": -0.205, "mean_absolute_difference_as_percent_of_the_mean_size": 10.3, "mean_absolute_difference_in_changes_between_members_as_percent_of_their_mean_size": 35.7}, "rev-vdW-DF2 against r²SCAN+rVV10": {"on_each_member's_sign": {"agree": 2, "disagree": 0}, "on_each_pair's_order": {"agree": 1, "disagree": 0}, "mean_difference": -0.335, "mean_absolute_difference_as_percent_of_the_mean_size": 16.8, "mean_absolute_difference_in_changes_between_members_as_percent_of_their_mean_size": 59.5}, "ωB97M-V against r²SCAN+rVV10": {"on_each_member's_sign": {"agree": 2, "disagree": 0}, "on_each_pair's_order": {"agree": 1, "disagree": 0}, "mean_difference": -0.05, "mean_absolute_difference_as_percent_of_the_mean_size": 2.5, "mean_absolute_difference_in_changes_between_members_as_percent_of_their_mean_size": 19.0}, "RPBE against r²SCAN+rVV10": {"on_each_member's_sign": {"agree": 2, "disagree": 0}, "on_each_pair's_order": {"agree": 0, "disagree": 1}, "mean_difference": -0.455, "mean_absolute_difference_as_percent_of_the_mean_size": 22.9, "mean_absolute_difference_in_changes_between_members_as_percent_of_their_mean_size": 159.5}}}, {"quantity": "the energy for the atom to leave with its ligands, in eV", "methods_and_checks": ["A model of a step in thermal atomic layer etching. Materials and reagents are varied systematically, so this pair needn't be a known or workable etch. Each value is the energy of its equation's right side less the left, so a large positive one is a very unfavourable step. What isn't in square brackets is a gas. Each gas is the one written molecule, though some would condense or form dimers, as those of Al and Ga do strongly. Plane-wave PAW DFT, with no zero-point terms. Learned potentials proposed the structures, r²SCAN+rVV10 converged them, and any other method is a single point on those. RPBE has no dispersion term, so can put a state that dispersion binds, as it does a large adsorbed molecule, far too high. This sort missed our check against the temperatures at which chlorosilanes and TiCl₄ begin to etch fluoride powders, which tests only an order. Over 17 cases, the energy of an atom's whole removal from one flat face in r²SCAN+rVV10 put 28 of 38 like pairs (74%) in the measured order, where the mark was 75% and chance gives 50%. Those cases rest on seven slabs, and no other ligand or sort of surface was tested. With two or more ligands on the atom, one search alone can miss a far lower form. "], "members": [{"member": "1", "note": "[Zn with 1 CH₃] → [vacancy] + ZnF(CH₃). In r²SCAN+rVV10 the vacancy can heal by 0.7 eV.", "r²SCAN+rVV10": 2.45, "HSE06-D3(BJ)": 2.22, "rev-vdW-DF2": 1.91, "RPBE": 0.99, "ωB97M-V": 2.33}, {"member": "2", "note": "[Zn with 2 CH₃] → [vacancy] + Zn(CH₃)₂. With 2 CH₃, the Zn atom has moved 2.0 Å from its site, and is already partly removed. With 2 CH₃, a ligand is mainly bonded to a neighbouring Zn atom. By a learned potential, the surface with 2 CH₃ on its Zn atom and 2 F fewer is metastable by about 1.4 eV. In r²SCAN+rVV10 the vacancy can heal by 0.7 eV.", "r²SCAN+rVV10": 1.85, "HSE06-D3(BJ)": 1.64, "rev-vdW-DF2": 1.47, "RPBE": 0.46, "ωB97M-V": 1.68}], "agreement": {"margin": 0.03, "all methods but RPBE": {"on_each_member's_sign": {"agree": 2, "disagree": 0}, "on_each_pair's_order": {"agree": 1, "disagree": 0}}, "all methods": {"on_each_member's_sign": {"agree": 2, "disagree": 0}, "on_each_pair's_order": {"agree": 1, "disagree": 0}}, "HSE06-D3(BJ) against r²SCAN+rVV10": {"on_each_member's_sign": {"agree": 2, "disagree": 0}, "on_each_pair's_order": {"agree": 1, "disagree": 0}, "mean_difference": -0.22, "mean_absolute_difference_as_percent_of_the_mean_size": 10.2, "mean_absolute_difference_in_changes_between_members_as_percent_of_their_mean_size": 3.3}, "rev-vdW-DF2 against r²SCAN+rVV10": {"on_each_member's_sign": {"agree": 2, "disagree": 0}, "on_each_pair's_order": {"agree": 1, "disagree": 0}, "mean_difference": -0.46, "mean_absolute_difference_as_percent_of_the_mean_size": 21.4, "mean_absolute_difference_in_changes_between_members_as_percent_of_their_mean_size": 26.7}, "ωB97M-V against r²SCAN+rVV10": {"on_each_member's_sign": {"agree": 2, "disagree": 0}, "on_each_pair's_order": {"agree": 1, "disagree": 0}, "mean_difference": -0.145, "mean_absolute_difference_as_percent_of_the_mean_size": 6.7, "mean_absolute_difference_in_changes_between_members_as_percent_of_their_mean_size": 8.3}, "RPBE against r²SCAN+rVV10": {"on_each_member's_sign": {"agree": 2, "disagree": 0}, "on_each_pair's_order": {"agree": 1, "disagree": 0}, "mean_difference": -1.43, "mean_absolute_difference_as_percent_of_the_mean_size": 66.3, "mean_absolute_difference_in_changes_between_members_as_percent_of_their_mean_size": 11.7}}}, {"quantity": "the energy of the whole removal from this site, in eV", "methods_and_checks": ["A model of a step in thermal atomic layer etching. Materials and reagents are varied systematically, so this pair needn't be a known or workable etch. Each value is the energy of its equation's right side less the left, so a large positive one is a very unfavourable step. What isn't in square brackets is a gas. Each gas is the one written molecule, though some would condense or form dimers, as those of Al and Ga do strongly. Plane-wave PAW DFT, with no zero-point terms. Learned potentials proposed the structures, r²SCAN+rVV10 converged them, and any other method is a single point on those. RPBE has no dispersion term, so can put a state that dispersion binds, as it does a large adsorbed molecule, far too high. This sort missed our check against the temperatures at which chlorosilanes and TiCl₄ begin to etch fluoride powders, which tests only an order. Over 17 cases, the energy of an atom's whole removal from one flat face in r²SCAN+rVV10 put 28 of 38 like pairs (74%) in the measured order, where the mark was 75% and chance gives 50%. Those cases rest on seven slabs, and no other ligand or sort of surface was tested. With two or more ligands on the atom, one search alone can miss a far lower form. "], "members": [{"member": "1", "note": "[surface] + CH₄ → [vacancy] + ZnF(CH₃) + HF. In r²SCAN+rVV10 the vacancy can heal by 0.7 eV.", "r²SCAN+rVV10": 4.65, "HSE06-D3(BJ)": 4.14, "rev-vdW-DF2": 3.64, "RPBE": 2.4, "ωB97M-V": 4.44}, {"member": "2", "note": "[surface] + 2 CH₄ → [vacancy] + Zn(CH₃)₂ + 2 HF. In r²SCAN+rVV10 the vacancy can heal by 0.7 eV.", "r²SCAN+rVV10": 5.83, "HSE06-D3(BJ)": 5.21, "rev-vdW-DF2": 4.78, "RPBE": 3.52, "ωB97M-V": 5.55}], "agreement": {"margin": 0.03, "all methods but RPBE": {"on_each_member's_sign": {"agree": 2, "disagree": 0}, "on_each_pair's_order": {"agree": 1, "disagree": 0}}, "all methods": {"on_each_member's_sign": {"agree": 2, "disagree": 0}, "on_each_pair's_order": {"agree": 1, "disagree": 0}}, "HSE06-D3(BJ) against r²SCAN+rVV10": {"on_each_member's_sign": {"agree": 2, "disagree": 0}, "on_each_pair's_order": {"agree": 1, "disagree": 0}, "mean_difference": -0.565, "mean_absolute_difference_as_percent_of_the_mean_size": 10.8, "mean_absolute_difference_in_changes_between_members_as_percent_of_their_mean_size": 9.3}, "rev-vdW-DF2 against r²SCAN+rVV10": {"on_each_member's_sign": {"agree": 2, "disagree": 0}, "on_each_pair's_order": {"agree": 1, "disagree": 0}, "mean_difference": -1.03, "mean_absolute_difference_as_percent_of_the_mean_size": 19.7, "mean_absolute_difference_in_changes_between_members_as_percent_of_their_mean_size": 3.4}, "ωB97M-V against r²SCAN+rVV10": {"on_each_member's_sign": {"agree": 2, "disagree": 0}, "on_each_pair's_order": {"agree": 1, "disagree": 0}, "mean_difference": -0.245, "mean_absolute_difference_as_percent_of_the_mean_size": 4.7, "mean_absolute_difference_in_changes_between_members_as_percent_of_their_mean_size": 5.9}, "RPBE against r²SCAN+rVV10": {"on_each_member's_sign": {"agree": 2, "disagree": 0}, "on_each_pair's_order": {"agree": 1, "disagree": 0}, "mean_difference": -2.28, "mean_absolute_difference_as_percent_of_the_mean_size": 43.5, "mean_absolute_difference_in_changes_between_members_as_percent_of_their_mean_size": 5.1}}}, {"quantity": "the energy of the whole removal from the bulk crystal, in eV", "methods_and_checks": ["A model of a step in thermal atomic layer etching. Materials and reagents are varied systematically, so this pair needn't be a known or workable etch. Each value is the energy of its equation's right side less the left, so a large positive one is a very unfavourable step. What isn't in square brackets is a gas. Each gas is the one written molecule, though some would condense or form dimers, as those of Al and Ga do strongly. Plane-wave PAW DFT, with no zero-point terms. Learned potentials proposed the structures, r²SCAN+rVV10 converged them, and any other method is a single point on those. RPBE has no dispersion term, so can put a state that dispersion binds, as it does a large adsorbed molecule, far too high. This sort missed our check against the temperatures at which chlorosilanes and TiCl₄ begin to etch fluoride powders, which tests only an order. Over 17 cases, the energy of an atom's whole removal from one flat face in r²SCAN+rVV10 put 28 of 38 like pairs (74%) in the measured order, where the mark was 75% and chance gives 50%. Those cases rest on seven slabs, and no other ligand or sort of surface was tested. With two or more ligands on the atom, one search alone can miss a far lower form. "], "members": [{"member": "1", "note": "[Zn's share of the crystal] + CH₄ → ZnF(CH₃) + HF.", "r²SCAN+rVV10": 3.47, "HSE06-D3(BJ)": 3.13, "rev-vdW-DF2": 2.72, "RPBE": 1.84, "ωB97M-V": 3.31}, {"member": "2", "note": "[Zn's share of the crystal] + 2 CH₄ → Zn(CH₃)₂ + 2 HF.", "r²SCAN+rVV10": 4.65, "HSE06-D3(BJ)": 4.2, "rev-vdW-DF2": 3.85, "RPBE": 2.97, "ωB97M-V": 4.42}], "agreement": {"margin": 0.03, "all methods but RPBE": {"on_each_member's_sign": {"agree": 2, "disagree": 0}, "on_each_pair's_order": {"agree": 1, "disagree": 0}}, "all methods": {"on_each_member's_sign": {"agree": 2, "disagree": 0}, "on_each_pair's_order": {"agree": 1, "disagree": 0}}, "HSE06-D3(BJ) against r²SCAN+rVV10": {"on_each_member's_sign": {"agree": 2, "disagree": 0}, "on_each_pair's_order": {"agree": 1, "disagree": 0}, "mean_difference": -0.395, "mean_absolute_difference_as_percent_of_the_mean_size": 9.7, "mean_absolute_difference_in_changes_between_members_as_percent_of_their_mean_size": 9.3}, "rev-vdW-DF2 against r²SCAN+rVV10": {"on_each_member's_sign": {"agree": 2, "disagree": 0}, "on_each_pair's_order": {"agree": 1, "disagree": 0}, "mean_difference": -0.775, "mean_absolute_difference_as_percent_of_the_mean_size": 19.1, "mean_absolute_difference_in_changes_between_members_as_percent_of_their_mean_size": 4.2}, "ωB97M-V against r²SCAN+rVV10": {"on_each_member's_sign": {"agree": 2, "disagree": 0}, "on_each_pair's_order": {"agree": 1, "disagree": 0}, "mean_difference": -0.195, "mean_absolute_difference_as_percent_of_the_mean_size": 4.8, "mean_absolute_difference_in_changes_between_members_as_percent_of_their_mean_size": 5.9}, "RPBE against r²SCAN+rVV10": {"on_each_member's_sign": {"agree": 2, "disagree": 0}, "on_each_pair's_order": {"agree": 1, "disagree": 0}, "mean_difference": -1.66, "mean_absolute_difference_as_percent_of_the_mean_size": 40.8, "mean_absolute_difference_in_changes_between_members_as_percent_of_their_mean_size": 4.2}}}, {"quantity": "the energy to take up the last ligand from another reagent, in eV", "methods_and_checks": ["A model of a step in thermal atomic layer etching. Materials and reagents are varied systematically, so this pair needn't be a known or workable etch. Each value is the energy of its equation's right side less the left, so a large positive one is a very unfavourable step. What isn't in square brackets is a gas. Each gas is the one written molecule, though some would condense or form dimers, as those of Al and Ga do strongly. Plane-wave PAW DFT, with no zero-point terms. Learned potentials proposed the structures, r²SCAN+rVV10 converged them, and any other method is a single point on those. RPBE has no dispersion term, so can put a state that dispersion binds, as it does a large adsorbed molecule, far too high. This sort missed our check against the temperatures at which chlorosilanes and TiCl₄ begin to etch fluoride powders, which tests only an order. Over 17 cases, the energy of an atom's whole removal from one flat face in r²SCAN+rVV10 put 28 of 38 like pairs (74%) in the measured order, where the mark was 75% and chance gives 50%. Those cases rest on seven slabs, and no other ligand or sort of surface was tested. With two or more ligands on the atom, one search alone can miss a far lower form. "], "members": [{"member": "1", "note": "[surface] + Al(CH₃)₃ → [Zn with 1 CH₃] + AlF(CH₃)₂.", "r²SCAN+rVV10": 0.03, "HSE06-D3(BJ)": -0.12, "rev-vdW-DF2": -0.37, "RPBE": -0.65, "ωB97M-V": -0.01}, {"member": "2", "note": "[Zn with 1 CH₃] + Al(CH₃)₃ → [Zn with 2 CH₃] + AlF(CH₃)₂. With 2 CH₃, the Zn atom has moved 2.0 Å from its site, and is already partly removed. With 2 CH₃, a ligand is mainly bonded to a neighbouring Zn atom. By a learned potential, the surface with 2 CH₃ on its Zn atom and 2 F fewer is metastable by about 1.4 eV.", "r²SCAN+rVV10": -0.39, "HSE06-D3(BJ)": -0.39, "rev-vdW-DF2": -0.54, "RPBE": -0.4, "ωB97M-V": -0.35}], "agreement": {"margin": 0.03, "all methods but RPBE": {"on_each_member's_sign": {"agree": 1, "disagree": 0, "too_close_to_tell": 1}, "on_each_pair's_order": {"agree": 1, "disagree": 0}}, "all methods": {"on_each_member's_sign": {"agree": 1, "disagree": 0, "too_close_to_tell": 1}, "on_each_pair's_order": {"agree": 0, "disagree": 1}}, "HSE06-D3(BJ) against r²SCAN+rVV10": {"on_each_member's_sign": {"agree": 1, "disagree": 0, "too_close_to_tell": 1}, "on_each_pair's_order": {"agree": 1, "disagree": 0}, "mean_difference": -0.075, "mean_absolute_difference_as_percent_of_the_mean_size": 35.7, "mean_absolute_difference_in_changes_between_members_as_percent_of_their_mean_size": 35.7}, "rev-vdW-DF2 against r²SCAN+rVV10": {"on_each_member's_sign": {"agree": 1, "disagree": 0, "too_close_to_tell": 1}, "on_each_pair's_order": {"agree": 1, "disagree": 0}, "mean_difference": -0.275, "mean_absolute_difference_as_percent_of_the_mean_size": 131.0, "mean_absolute_difference_in_changes_between_members_as_percent_of_their_mean_size": 59.5}, "ωB97M-V against r²SCAN+rVV10": {"on_each_member's_sign": {"agree": 1, "disagree": 0, "too_close_to_tell": 1}, "on_each_pair's_order": {"agree": 1, "disagree": 0}, "mean_difference": 0.0, "mean_absolute_difference_as_percent_of_the_mean_size": 19.0, "mean_absolute_difference_in_changes_between_members_as_percent_of_their_mean_size": 19.0}, "RPBE against r²SCAN+rVV10": {"on_each_member's_sign": {"agree": 1, "disagree": 0, "too_close_to_tell": 1}, "on_each_pair's_order": {"agree": 0, "disagree": 1}, "mean_difference": -0.345, "mean_absolute_difference_as_percent_of_the_mean_size": 164.3, "mean_absolute_difference_in_changes_between_members_as_percent_of_their_mean_size": 159.5}}}, {"quantity": "the energy of the whole removal from this site by that reagent, in eV", "methods_and_checks": ["A model of a step in thermal atomic layer etching. Materials and reagents are varied systematically, so this pair needn't be a known or workable etch. Each value is the energy of its equation's right side less the left, so a large positive one is a very unfavourable step. What isn't in square brackets is a gas. Each gas is the one written molecule, though some would condense or form dimers, as those of Al and Ga do strongly. Plane-wave PAW DFT, with no zero-point terms. Learned potentials proposed the structures, r²SCAN+rVV10 converged them, and any other method is a single point on those. RPBE has no dispersion term, so can put a state that dispersion binds, as it does a large adsorbed molecule, far too high. This sort missed our check against the temperatures at which chlorosilanes and TiCl₄ begin to etch fluoride powders, which tests only an order. Over 17 cases, the energy of an atom's whole removal from one flat face in r²SCAN+rVV10 put 28 of 38 like pairs (74%) in the measured order, where the mark was 75% and chance gives 50%. Those cases rest on seven slabs, and no other ligand or sort of surface was tested. With two or more ligands on the atom, one search alone can miss a far lower form. "], "members": [{"member": "1", "note": "[surface] + Al(CH₃)₃ → [vacancy] + ZnF(CH₃) + AlF(CH₃)₂. In r²SCAN+rVV10 the vacancy can heal by 0.7 eV.", "r²SCAN+rVV10": 2.48, "HSE06-D3(BJ)": 2.1, "rev-vdW-DF2": 1.54, "RPBE": 0.34, "ωB97M-V": 2.33}, {"member": "2", "note": "[surface] + 2 Al(CH₃)₃ → [vacancy] + Zn(CH₃)₂ + 2 AlF(CH₃)₂. In r²SCAN+rVV10 the vacancy can heal by 0.7 eV.", "r²SCAN+rVV10": 1.49, "HSE06-D3(BJ)": 1.13, "rev-vdW-DF2": 0.57, "RPBE": -0.6, "ωB97M-V": 1.32}], "agreement": {"margin": 0.03, "all methods but RPBE": {"on_each_member's_sign": {"agree": 2, "disagree": 0}, "on_each_pair's_order": {"agree": 1, "disagree": 0}}, "all methods": {"on_each_member's_sign": {"agree": 1, "disagree": 1}, "on_each_pair's_order": {"agree": 1, "disagree": 0}}, "HSE06-D3(BJ) against r²SCAN+rVV10": {"on_each_member's_sign": {"agree": 2, "disagree": 0}, "on_each_pair's_order": {"agree": 1, "disagree": 0}, "mean_difference": -0.37, "mean_absolute_difference_as_percent_of_the_mean_size": 18.6, "mean_absolute_difference_in_changes_between_members_as_percent_of_their_mean_size": 2.0}, "rev-vdW-DF2 against r²SCAN+rVV10": {"on_each_member's_sign": {"agree": 2, "disagree": 0}, "on_each_pair's_order": {"agree": 1, "disagree": 0}, "mean_difference": -0.93, "mean_absolute_difference_as_percent_of_the_mean_size": 46.9, "mean_absolute_difference_in_changes_between_members_as_percent_of_their_mean_size": 2.0}, "ωB97M-V against r²SCAN+rVV10": {"on_each_member's_sign": {"agree": 2, "disagree": 0}, "on_each_pair's_order": {"agree": 1, "disagree": 0}, "mean_difference": -0.16, "mean_absolute_difference_as_percent_of_the_mean_size": 8.1, "mean_absolute_difference_in_changes_between_members_as_percent_of_their_mean_size": 2.0}, "RPBE against r²SCAN+rVV10": {"on_each_member's_sign": {"agree": 1, "disagree": 1}, "on_each_pair's_order": {"agree": 1, "disagree": 0}, "mean_difference": -2.12, "mean_absolute_difference_as_percent_of_the_mean_size": 106.5, "mean_absolute_difference_in_changes_between_members_as_percent_of_their_mean_size": 5.1}}}]}